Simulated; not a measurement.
{"fragment": "SiCl4", "formula": "SiCl4", "covered_by": "F*, 20 in the cell, or 14.8 a nm²", "face": "Mo₃Si(110)", "about": "Part of a network of reactions for the thermal atomic layer deposition of Mo3Si on itself. The slab was cut from the crystal at rev-vdW-DF2's lattice (a = 4.891 Å), and is 6.7 Å thick, with its lowest 44% of atoms held and Si outermost. In rev-vdW-DF2 it had the lowest surface energy of 15 endings of 5 low-index faces that aren't polar, each in its smallest cell, at chemical potentials midway between those of the film's equilibria with its two neighbouring solids. In rev-vdW-DF2's tests of this slab with Cl, CO and an adatom, a finer k-mesh than the energies' moved an energy of adsorption by up to 0.008 eV (0.5%), a wider cell (where the site was the same) by 0.005 eV (0.3%), and more held layers by 0.05 eV (3.1%), where the percentages are of those energies' mean size.", "method": "Plane-wave PAW DFT in our DFT code. rev-vdW-DF2 made the structures and vibrations, from starts that learned potentials proposed, and r²SCAN+rVV10, optB88-vdW and RPBE are single points on those structures. optB88-vdW is close kin to rev-vdW-DF2, so their agreement shows little. RPBE has no dispersion, so it binds large fragments too weakly, to the slab and to each other. A star marks what is adsorbed. Energies are electronic, with no zero-point energy unless they say so. PET-MAD ran with D3 dispersion. The slab is Mo48Si24, with its lowest 32 atoms held, in a cell of 1.35 nm² by 27.5 Å, with a dipole correction. Its k-mesh is 2×2 shifted for structures and 3×3 shifted for energies, which are extrapolated from a Gaussian smearing of 0.2 eV. Each energy had a search for lower electronic states. rev-vdW-DF2's also tested for a magnet, and the other methods have spin only where it found one. In a bond or a structure the slab's atoms are marked (s) and the layer's (l), and z is from the slab's highest atom under the layer alone. Atoms count as bonded within 1.22 times the sum of their covalent radii plus 0.1 Å, and hollows of different stacking aren't told apart. Wavenumbers are with the slab held still, so by the reduced mass the stretch of a bond to one of its atoms is too low, by up to about half where that atom is much the lighter. The layer is held still too, so the stretch of a heavy atom's bond to one of its light atoms can be several times too low. The layer's copies are spectators, and whatever the equation names is added to them. Every structure has that same count, which stay whole on the slab but are arranged anew, and its energy is taken against the layer alone, as its own search arranged it, which needn't be the lowest way. What is added can squeeze the spectators into the rest of a small cell, which can cost more than on a wide face at this coverage. Only a metal atom that is added, bare or in a complex, may bond to spectators, and not if one of its ligands is their like. Any other bond to one counts as another species, and so as another step. Whether such a layer would form, or last at a process's temperature, isn't tested here.", "the_layer_alone_in_rev-vdW-DF2": {"copies_by_their_bonds": {"F to 1 Mo and 1 Si": 13, "F to 1 Si": 7}, "it_rebuilds_the_face": "It moves atoms of the slab by up to about 1.2 Å."}, "known_errors": ["Against 9 binding energies of H, O and small molecules on Ru, Rh and Ir, derived from measurements, the mean absolute error was 0.33 eV (29% of the mean size) in rev-vdW-DF2, 0.49 (43%) in r²SCAN+rVV10, 0.33 (29%) in optB88-vdW and 0.29 (25%) in RPBE. In rev-vdW-DF2, all of them were too strong. RPBE's error is mostly that of NH₃ and two alkanes, which it binds too weakly or not at all. In rev-vdW-DF2, 7 differences between them of over 0.2 eV (0.61 on average) were 25% off, and 100% had the right sign. So rev-vdW-DF2 missed our pass mark (0.2 eV and 25%, with differences under 50% off and 85% right in sign). Trends between faces are barely tested. No measured case had a halogen, a precursor or a large ligand, or was on Mo or a compound.", "That check is of clean faces. Among spectators only two values were checked, water's binding among O on Ru and CO's barrier to burning among O on Rh (with 0.44 of a layer, against the measured 0.5), and the mean absolute error was 0.18 eV (20% of the mean size) in rev-vdW-DF2, 0.33 (37%) in r²SCAN+rVV10, 0.18 (21%) in optB88-vdW and 0.27 (30%) in RPBE. These are too few for a pass.", "A lower arrangement may exist. A fragment that is no step's reactant has seldom had such a start.", "Of 161 random states and tops on covered faces, a search twice as long from another seed found one lower by over 0.1 eV for 29 (18%), by 1.12 eV at most, and only a higher one for 25. It found one for 1 of the 2 that had none.", "In 14 random cases with no spin in the narrower cells, VASP's r²SCAN+rVV10 gave the saddles' heights over their two ends within 0.008 eV of this program's on average (1.0% of their mean size), and 0.04 eV at worst."], "search": "The learned potential PET-MAD relaxed 112 starts, and then 64 changes to the lowest. The starts brought the free molecule down onto the layer or into a hole in it, or took its poses from the clean face, so a lower form may lie behind a barrier. Some were set aside, as one of the slab's atoms left its site (5 starts). Another learned potential relaxed the lowest again. DFT relaxed 5 of the proposed structures.", "reaction": "SiCl4(g) → SiCl4*", "its_energy_eV": {"covered": {"rev-vdW-DF2": -0.35, "r²SCAN+rVV10": -0.42, "optB88-vdW": -0.52, "RPBE": 0.21, "range": "0.73 eV, 195% of their mean size (0.17 eV without RPBE)", "signs": "differ, but only by RPBE's"}, "clean": {"rev-vdW-DF2": -0.43, "r²SCAN+rVV10": -0.47, "optB88-vdW": -0.54, "RPBE": 0.3}}, "rise_from_the_clean_face_eV": {"rev-vdW-DF2": 0.08, "r²SCAN+rVV10": 0.05, "optB88-vdW": 0.02, "RPBE": -0.09, "range": "0.17 eV, of values near zero (0.06 eV without RPBE)", "signs": "differ, but only by RPBE's"}, "in_rev-vdW-DF2": {"bonded": "it lies clear of the slab", "bonded_on_the_clean_face": "no bond to the slab", "bonds_to_the_slab_Å": "none, and the nearest contact is 3.90 Å", "own_bonds_Å": {"Cl1–Si2": 2.04, "Si2–Cl3": 2.03, "Si2–Cl4": 2.04, "Si2–Cl5": 2.04}, "bader_charge_e": 0.03, "bader_charges_e": {"Cl1": -0.71, "Si2": 2.87, "Cl3": -0.71, "Cl4": -0.71, "Cl5": -0.72}, "work_function_eV": {"the_layer_alone": 6.29, "with_it": 6.27}, "wavenumbers_cm-1": "15 19 21 35 40 43 140 142 206 208 209 396 579 588 591", "to_the_nearest_spectators_Å": ["Cl4–F(l) 3.22", "Cl1–F(l) 3.29", "Si2–F(l) 3.36"], "structure_Å": "Cl1 0.00 0.00 3.14; Si2 1.58 -0.95 4.01; Cl3 3.16 0.32 4.17; Cl4 2.10 -2.59 2.91; Cl5 1.02 -1.57 5.87; F(l) 1.36 -4.96 0.86; F(l) -0.97 1.53 0.39; F(l) 2.57 0.08 0.98"}, "doubts": ["Some of these results are doubtful; see the notes after them."], "notes_on_the_results": {"doubts": ["SiCl4*, with the layer, moves an atom of the slab by about 1.2 Å, so it doesn't simply lie on the face as that was cut."]}, "run_times": ["a search for a fragment's layers with the learned potential PET-MAD (104 atoms): 5,550 s on 16 vCPUs (AMD EPYC).", "anneals by molecular dynamics, and relaxations with a learned potential, and not DFT (92 atoms): 136 s on one shared H100.", "relaxations with a learned potential, and not DFT, 2 runs (92 to 97 atoms): 2 s each on one shared H100.", "rev-vdW-DF2 relaxation of a slab in our DFT code, 9 runs (92 to 97 atoms): 102 to 438 s each on 16 vCPUs (AMD EPYC, Intel Xeon).", "rev-vdW-DF2 single point on a slab in our DFT code, with a search for lower electronic states, 4 runs (92 to 97 atoms): 38 to 573 s each on 16 vCPUs (AMD EPYC, Intel Xeon).", "a search for a fragment's poses with the learned potential PET-MAD (77 atoms): 465 s on 16 vCPUs (AMD EPYC).", "a search for a fragment's poses among spectators with the learned potential PET-MAD (97 atoms): 1,173 s on 16 vCPUs (AMD EPYC).", "r²SCAN+rVV10 single point on a slab in our DFT code, with a search for lower electronic states, 2 runs (92 to 97 atoms): 275 to 981 s each on 16 vCPUs (AMD EPYC, Intel Xeon).", "optB88-vdW single point on a slab in our DFT code, with a search for lower electronic states, 2 runs (92 to 97 atoms): 91 to 153 s each on 16 vCPUs (AMD EPYC, Intel Xeon).", "RPBE single point on a slab in our DFT code, with a search for lower electronic states, 2 runs (92 to 97 atoms): 59 to 65 s each on 16 vCPUs (AMD EPYC, Intel Xeon).", "rev-vdW-DF2 force constants of an adsorbate by finite differences in our DFT code (97 atoms): 624 s on 16 vCPUs (AMD EPYC)."]}